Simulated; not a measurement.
{"formula": "CdNpVO6", "space_group": "C2/c", "property": "magnetic ground state among collinear orders", "method": {"name": "r²SCAN+U (U = 1 eV on Np and 1 eV on V)", "program": "dft", "known_error": "Our tests don't give its error for the magnetic order of a compound of Np or Pu, and it can choose the wrong order, or give one to a crystal that really has none."}, "notes": ["The moments are spins alone, and a site's is that within a sphere whose radius is about 0.4 of its atom's shortest bond.", "A label such as O2 counts that element's sites, in the structure's order.", "The values with spin–orbit coupling rest on a further run, with no atom moved and the spins started along c. All the others leave it out. A small change in an actinide's spin doesn't show that the coupling matters little.", "The moments on neptunium are the spins alone, without the orbital moment, which opposes the spin and is usually as large or larger. The real moments on neptunium, and their order, may be quite different, or they may vanish.", "With spin–orbit coupling a gap in r²SCAN+U is usually too narrow, so it needn't be nearer the real one than the gap without."], "caution": "Some of these results are doubtful; see the notes after them.", "structure": {"cell": {"a": 4.678, "b": 11.68, "c": 9.458, "beta": 95.64}, "sites": [["Cd", "4a", 0, 0, 0], ["Np", "4e", 0, 0.3188, 0.25], ["V", "4e", 0, 0.5873, 0.25], ["O", "8f", 0.1583, 0.4914, 0.1437], ["O", "8f", 0.1878, 0.169, 0.6154], ["O", "8f", 0.2309, 0.1576, 0.15]], "relaxed_in": "r²SCAN+U (U = 1 eV on Np and 1 eV on V)", "starting_structure": "a calculated one from the Alexandria database"}, "values": {"magnetic_order": "antiferromagnetic", "kind_of_order_is_decided_in_this_method": false, "net_moment_μB_per_formula_unit": 0.0, "site_moments_μB": {"Np": [1.58, -1.58], "O2": [0.09, -0.09]}, "with_spin_orbit": {"sizes_of_spin_moments_μB": {"Np": 1.48}}, "without_it_on_the_same_k_points": {"sizes_of_spin_moments_μB": {"Np": 1.58}}, "list_of_orders": [{"order": "parallel spins", "energy_meV_per_magnetic_atom": 0}, {"order": "spins opposed in none of the Np–Np pairs at 4.68 Å, all at 5.31 Å and none at 6.29 Å", "energy_meV_per_magnetic_atom": 0.1}, {"order": "the ground state's order (spins opposed in none of the Np–Np pairs at 4.68 Å, all at 5.31 Å and all at 6.29 Å)", "energy_meV_per_magnetic_atom": 0.2}, {"order": "spins opposed in none of the Np–Np pairs at 4.68 Å, none at 5.31 Å and all at 6.29 Å", "energy_meV_per_magnetic_atom": 0.2}, {"order": "spins opposed in all of the Np–Np pairs at 4.68 Å, none at 5.31 Å and half at 6.29 Å", "energy_meV_per_magnetic_atom": 0.3}]}, "ground_state": {"method": "r²SCAN+U", "program": "dft", "energy_above_hull_meV_per_atom": 77}, "notes_on_the_results": {"notes": ["By their coarse meshes of k-points, the list's energies can be several meV off.", "The lowest orders that were compared lie within 1 meV per magnetic atom of each other, so in this method the crystal would order only below about 10 K, if at all, unless other pairs of spins couple more strongly.", "The crystal's relaxation began in space group P-31c with 18 atoms in the primitive cell, and didn't keep that symmetry.", "The magnetic order is undecided, since the lowest states are too close to rank with confidence. One of them has a net moment of 2.0 μB per formula unit, and the values are for another. Spins are parallel out to 4.68 Å, and opposed in all of the Np–Np pairs at 5.31 Å and in all at 5.71 Å. The spins form alternating (100) layers, 2.3 Å apart.", "This is the lowest state, but for one that is told of below, found from 29 collinear starts. The list's distances and energies, per Np, are from rougher runs with fewer k-points, on one structure close to the final one. With the two compared states relaxed and with the full k-points, this state lies 511 meV per Np below parallel spins. In the rougher runs, an opposed order at +0.3 meV per Np has a gap in r²SCAN+U that is 0.06 eV wider than parallel spins'. The list leaves out further states, from +0.3 up.", "The states in the list of orders may have different fillings of the f orbitals, and much of their differences in energy may not be a coupling of the spins.", "A start with parallel spins that is relaxed from this order's structure ends 0.1 meV per Np below it, whether or not its spins stayed parallel, which leaves the order in doubt. So the larger difference holds a change of structure, and isn't only a coupling of the spins.", "This order drops a symmetry axis through the V ions, whose partly filled d level can then take a filling of its orbitals that parallel spins may have missed. So its difference from parallel spins may not be a coupling of the spins, and the order is in doubt.", "Parallel spins lie far closer to this order in the list, so they have a lower state than the one that was relaxed. The final difference is then too large for a coupling of the spins.", "The electrons with a U may settle in several states, and this is the lowest that a search found in this cell. The orbitals with a U have less symmetry than the starting structure, and the atoms were free to follow. An order of f orbitals can distort a crystal far more here than it really does.", "The ground state's band edges weren't searched for again with spin–orbit coupling, so its gap with that may be too wide."]}}